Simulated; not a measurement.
{"formula": "Cu2AuSn4", "space_group": "R-3m", "property": "orbital make-up of the electronic states", "method": {"name": "r²SCAN, with Löwdin's projections of the states", "program": "our DFT code", "known_error": "In our tests on 61 crystals, our DFT code and VASP agreed within 0.05 eV on a centre and 1 point on a share nine times in ten, but another choice of orbitals often changes a share by 10 to 60% of itself, and typically moves a centre by 0.1 eV, or by 0.3 for an early metal's d and 0.7 for a metal's p."}, "notes": ["Our DFT code projects the states on free atoms' orbitals, made orthogonal by Löwdin's method, and our own script averages over energy, so counts and shares are approximate.", "A shell's centre is the mean energy of the middle 80% of its filled states, over all its element's atoms, and its marks are the means around their 10% and 90% points. Its count includes its share of the bonds, so a formally empty shell has one too.", "Energies are from the Fermi level, and states are counted down to −12 eV, or −17 for Sn 5s and Sn 5p. A shell may have gaps between its marks, so its centre is a mean and needn't be a level. Weight in a distant band can pull a mark far out, and the centre too.", "Densities of states are of both spins, and are converged to about 5%, except beside narrow peaks and in dips. Those at the Fermi level are averaged over about 0.1 eV, so beside a steep edge they take in its tail.", "The rest of the states lies in shells that aren't named, such as most elements' outer s, or in no orbital, as between the atoms. Most metals' empty p shells aren't projected on, so their neighbours' counts and shares take in part of that weight.", "These states are calculated without spin–orbit coupling, which would split Au 5d and Sn 5p.", "The remaining notes are on the crystal's structure and ground state.", "r²SCAN puts grey tin, the reference for Sn, about 0.1 eV per atom too far below white tin, the metal (against the real difference in Mehl et al., arXiv:2010.07168). So a metal's formation energy can be about 0.1 eV too high for each Sn atom, as our fit to measured intermetallics also finds, with a wide scatter. That changes its energy above the hull only where elemental Sn is a competing phase."], "values": {"filled_shells": {"Cu 3d": {"electrons_per_atom": 9.7, "centre_eV": -3.64, "lower_mark_eV": -4.6, "upper_mark_eV": -2.8}, "Au 5d": {"electrons_per_atom": 9.6, "centre_eV": -5.27, "lower_mark_eV": -6.4, "upper_mark_eV": -3.6}, "Sn 5s": {"electrons_per_atom": 1.6, "centre_eV": -7.21, "lower_mark_eV": -10.2, "upper_mark_eV": -1.9}, "Sn 5p": {"electrons_per_atom": 2.7, "centre_eV": -3.56, "lower_mark_eV": -7.9, "upper_mark_eV": -0.7}}, "states_at_the_fermi_level_per_eV_per_atom": 0.34, "mean_states_per_eV_per_atom_in_ranges_from_the_fermi_level": {"−1.5 to 0 eV": 0.37, "−0.3 to 0 eV": 0.34, "0 to 0.3 eV": 0.35, "0 to 1.5 eV": 0.36}, "shares_at_the_fermi_level_percent": {"Sn 5p": 61, "Sn 5s": 16, "Cu 3d": 9, "Au 5d": 4, "the rest": 10}, "states_at_the_fermi_level_per_eV_per_atom_of_its_element": {"Cu 3d": 0.1, "Au 5d": 0.092, "Sn 5s": 0.096, "Sn 5p": 0.36}}, "structure": {"cell": {"a": 4.37, "c": 26.925}, "sites": [["Cu", "6c", 0, 0, 0.0988], ["Au", "3a", 0, 0, 0], ["Sn", "6c", 0, 0, 0.2009], ["Sn", "6c", 0, 0, 0.3843]], "relaxed_in": "r²SCAN", "starting_structure": "a calculated one from the Alexandria database"}, "ground_state": {"method": "r²SCAN", "program": "our DFT code", "energy_above_hull_meV_per_atom": 35, "magnetic_order": "none"}, "notes_on_the_results": {"notes": ["Within 1.5 eV of the Fermi level the density of states, per eV and atom and averaged over about 0.1 eV, is highest (0.43) at −1.40 eV. Within 1.5 eV of the Fermi level it is lowest (0.29) at +0.75 eV."]}, "run_times": {"this_property": ["Our DFT code, r²SCAN single point with density of states (7 atoms, 10×10×10 k-mesh, 18×18×18 k-mesh for the density of states): 32 s on 16 vCPUs (AMD EPYC)."]}}